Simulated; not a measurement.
{"formula": "C18H15NO3", "space_group": "P-1", "property": "relaxed structure and formation energy", "method": {"name": "r²SCAN+rVV10", "program": "dft", "known_error": "On molecular and organic crystals with hydrogen in our tests, none with a Hubbard U, it put 14 formation energies 0.1 eV per atom below their measured enthalpies, and made volumes 5% too small, on average. Its competing phases and elements may have used any of our builds. Put on one zero, their energies agreed within 0.13 meV per atom in nine of ten, but about one magnetic run in fifty ended in another state."}, "notes": ["The hull is built from a list of measured and predicted phases of these elements, in the same method. Most of those were relaxed by a learned potential and then loosely by DFT, which in a few left the potential's cell as it was.", "The formation energy leaves out zero-point energy, which matters with so much hydrogen.", "The cohesive energy is relative to free atoms, and not to free molecules.", "An organic compound can lie far above the hull and still keep, since its bonds change only over high barriers.", "The groups are judged by their atoms' distances, and leave out bonds to metals.", "A label such as C1 counts that element's sites, in the structure's order.", "The formation energy is relative to graphite, H₂ molecules, O₂ molecules and N₂ molecules.", "Our list of phases has no other structure of this formula, so none was compared.", "In a crystal of molecules, the gap in r²SCAN+rVV10 was typically 35 to 45% narrower than by G₀W₀ in our tests."], "caution": "Some of these results are doubtful; see the notes after them.", "structure": {"cell": {"a": 6.954, "b": 10.618, "c": 10.543, "alpha": 60.77, "beta": 86.33, "gamma": 76.82}, "sites": [["C", "2i", 0.0045, 0.1581, 0.1776], ["C", "2i", 0.0424, 0.686, 0.701], ["C", "2i", 0.0447, 0.1814, 0.298], ["C", "2i", 0.1174, 0.7125, 0.9434], ["C", "2i", 0.1041, 0.2379, 0.5191], ["C", "2i", 0.1337, 0.2671, 0.6404], ["C", "2i", 0.1613, 0.7142, 0.0703], ["C", "2i", 0.1697, 0.0742, 0.4172], ["C", "2i", 0.1885, 0.582, 0.9358], ["C", "2i", 0.2036, 0.1019, 0.5282], ["C", "2i", 0.2676, 0.5885, 0.1868], ["C", "2i", 0.2961, 0.4549, 0.0526], ["C", "2i", 0.3342, 0.4589, 0.1776], ["C", "2i", 0.3439, 0.196, 0.713], ["C", "2i", 0.3405, 0.9897, 0.6532], ["C", "2i", 0.3563, 0.2174, 0.845], ["C", "2i", 0.387, 0.0297, 0.7644], ["C", "2i", 0.4955, 0.2672, 0.6051], ["H", "2i", 0.0284, 0.2184, 0.7223], ["H", "2i", 0.1077, 0.8171, 0.0732], ["H", "2i", 0.0965, 0.3863, 0.602], ["H", "2i", 0.2406, 0.9696, 0.4224], ["H", "2i", 0.2531, 0.1643, 0.9259], ["H", "2i", 0.2992, 0.5895, 0.2855], ["H", "2i", 0.2945, 0.9775, 0.8556], ["H", "2i", 0.3217, 0.3351, 0.8127], ["H", "2i", 0.3513, 0.3555, 0.0437], ["H", "2i", 0.3556, 0.781, 0.3422], ["H", "2i", 0.4182, 0.3594, 0.2678], ["H", "2i", 0.4619, 0.3864, 0.5663], ["H", "2i", 0.4971, 0.2508, 0.5104], ["H", "2i", 0.5056, 0.1681, 0.8967], ["H", "2i", 0.459, 0.0241, 0.1948], ["O", "2i", 0.0699, 0.0393, 0.1787], ["O", "2i", 0.1588, 0.5717, 0.8145], ["O", "2i", 0.4098, 0.8663, 0.6674], ["N", "2i", 0.0186, 0.6585, 0.5939]], "relaxed_in": "r²SCAN+rVV10", "before_relaxation": {"source": "a measured one from the Crystallography Open Database", "space_group": "P-1", "cell": {"a": 7.443, "b": 10.512, "c": 10.689, "alpha": 60.94, "beta": 88.11, "gamma": 77.55}, "sites": [["C", "2i", 0.0148, 0.1536, 0.1786], ["C", "2i", 0.0325, 0.6913, 0.7002], ["C", "2i", 0.0526, 0.177, 0.2989], ["C", "2i", 0.1069, 0.718, 0.9404], ["C", "2i", 0.1098, 0.2352, 0.5169], ["C", "2i", 0.1393, 0.2676, 0.6354], ["C", "2i", 0.1501, 0.7195, 0.0662], ["C", "2i", 0.1736, 0.0712, 0.4169], ["C", "2i", 0.1804, 0.5893, 0.9316], ["C", "2i", 0.2056, 0.0995, 0.5262], ["C", "2i", 0.2593, 0.5957, 0.1783], ["C", "2i", 0.2908, 0.4641, 0.0444], ["C", "2i", 0.3291, 0.4683, 0.1675], ["C", "2i", 0.3365, 0.1987, 0.7092], ["C", "2i", 0.339, 0.9887, 0.6513], ["C", "2i", 0.3488, 0.2229, 0.8385], ["C", "2i", 0.3787, 0.0309, 0.7613], ["C", "2i", 0.4756, 0.2704, 0.6048], ["H", "2i", 0.0525, 0.229, 0.7066], ["H", "2i", 0.1045, 0.8049, 0.0738], ["H", "2i", 0.1136, 0.375, 0.5966], ["H", "2i", 0.2332, 0.981, 0.4224], ["H", "2i", 0.2653, 0.1741, 0.9063], ["H", "2i", 0.2865, 0.5972, 0.2618], ["H", "2i", 0.3072, 0.9846, 0.8423], ["H", "2i", 0.3161, 0.328, 0.807], ["H", "2i", 0.3382, 0.3787, 0.0372], ["H", "2i", 0.4025, 0.7724, 0.3468], ["H", "2i", 0.4027, 0.3848, 0.2441], ["H", "2i", 0.4458, 0.3761, 0.5704], ["H", "2i", 0.4711, 0.2525, 0.5251], ["H", "2i", 0.4726, 0.1818, 0.8832], ["H", "2i", 0.4918, 0.0106, 0.2042], ["O", "2i", 0.0812, 0.0363, 0.1787], ["O", "2i", 0.1488, 0.5775, 0.8118], ["O", "2i", 0.4097, 0.8672, 0.6644], ["N", "2i", 0.0088, 0.6616, 0.5955]]}}, "values": {"formation_energy_eV_per_atom": -0.174, "energy_above_hull_meV_per_atom": 179, "cohesive_energy_eV_per_atom": 5.23, "band_gap_eV": 2.65, "gap_is_direct": true, "least_direct_gap_eV": 2.65, "density_g_per_cm3": 1.48, "volume_Å3_per_atom": 8.92, "magnetic_order": "none", "covalent_groups_of_non_metals_per_formula_unit": {"C18H15NO3": 1}, "dimensions_of_bonding": 0, "is_polar": false, "nearest_neighbours_Å": {"C–H": 1.08, "C–O": 1.23, "C–N": 1.33, "C–C": 1.38}, "neighbours": {"C1, C9 and C15": "1 O at 1.23 to 1.37 Å and 2 C at 1.39 to 1.50 Å", "C2": "1 N at 1.33 Å, 1 O at 1.35 Å and 1 C at 1.40 Å", "C3, C4 and C10": "3 C at 1.38 to 1.47 Å", "C5": "1 N at 1.33 Å and 2 C at 1.41 and 1.49 Å", "C6 and C17": "2 H at 1.09 to 1.10 Å (107° apart) and 2 C at 1.49 to 1.54 Å (C–C–C 113 to 115°)", "C7, C8, C11, C12 and C13": "1 H at 1.08 to 1.09 Å and 2 C at 1.38 to 1.40 Å (C–C–C 119 to 121°)", "C14": "4 C (3 at 1.53 and 1 at 1.54 Å)", "C16 and C18": "3 H at 1.09 Å and 1 C at 1.53 Å", "H1, H2, H3, H4, H5, H6, H7, H8, H9, H10, H11, H12, H13, H14 and H15": "1 C at 1.08 to 1.10 Å", "O1 and O3": "1 C at 1.23 Å", "O2": "2 C at 1.35 and 1.37 Å (120° apart)", "N": "2 C at 1.33 Å (118° apart)"}, "lowest_mixture_of_other_formulas": [{"formula": "C", "share_of_atoms": 0.446}, {"formula": "CH4", "space_group": "I-43m", "share_of_atoms": 0.203, "formation_energy_eV_per_atom": -0.258, "structure_is_from": "the Materials Project"}, {"formula": "NH3·H2O", "space_group": "Pbca", "share_of_atoms": 0.189, "formation_energy_eV_per_atom": -0.675}, {"formula": "H2O", "space_group": "R-3", "share_of_atoms": 0.162, "formation_energy_eV_per_atom": -1.067, "structure_is_from": "the Materials Project"}], "energy_above_that_mixture_meV_per_atom": 179}, "measured": ["Measured at an unlisted temperature: a = 7.443 Å, b = 10.512 Å, c = 10.689 Å, α = 60.94°, β = 88.11° and γ = 77.55° (Srinivasan et al., Acta Crystallographica E, 2013; COD 2237380). The relaxed volume is 7.2% smaller. In the measured cell, the relaxed fractional coordinates put every atom but H within 0.15 Å of its measured place, and every H within 0.34 Å. A measured place of H is often rough, above all where it was found with X-rays, which hardly see H and put it too near the atom that it is bonded to."], "notes_on_the_results": {"notes": ["DFT reaches this structure both by itself and after a learned potential has taken the relaxation's first steps. No distortion of lower symmetry was looked for, except any that an order of spins or orbitals brings, so the crystal may be unstable against one.", "Its volume ends 7% smaller and its cell's a ends 7% shorter than in the measured structure from which it began. The calculation leaves out thermal and zero-point expansion.", "The strongest bonds, judged by their lengths, form separate C₁₈H₁₅O₃N groups, and the shortest contact between those is H–H at 2.19 Å. Between atoms other than H it is C–C at 3.10 Å.", "No moments survive from a start with parallel spins.", "The band gap is direct, at the zone-boundary point k = (0, 0, 0.5). Here k is in the reciprocal axes of the conventional cell."]}, "run_times": {"relaxation_and_ground_state": ["The learned potential PET-MAD, first guess at the structure, which DFT may not use (74 atoms): 57 s on 4 vCPUs (AMD EPYC).", "r²SCAN+rVV10 single point, 2 runs (74 atoms, 18 k-points, spin-polarised): 11 to 26 s each on 16 vCPUs.", "r²SCAN+rVV10 relaxation, 5 runs (74 atoms): from 9 s (12 k-points, 2 steps) to 32 s (18 k-points, 15 steps) on 16 vCPUs, summing to 2.0 min.", "r²SCAN+rVV10 single point with band energies, 2 runs (74 atoms, 24 k-points): 17 s (bands at 7 k-points) and 34 s (bands at 78 k-points) on 16 vCPUs (AMD EPYC).", "Together these used 60 vCPU-minutes."]}}